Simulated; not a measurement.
{"formula": "BaLaCuS3", "space_group": "Pnma", "property": "effective masses", "method": {"name": "r²SCAN+rVV10 without spin–orbit coupling or phonons, as the bare bands' conductivity masses, averaged over each edge's carriers at 300 K", "program": "The DFT code and BoltzTraP2 26.3.1", "known_error": "In our tests against HSE06 with spin–orbit coupling, r²SCAN's mean masses were 8% off for the electrons of 12 semiconductors and 13% off for the holes of nine, which were mostly too light."}, "notes": ["A carrier's mass is the harmonic mean over directions.", "The distance to the next band is the least at one k-point, among the states within 0.1 eV of the edge.", "The remaining notes are on the crystal's structure and ground state.", "A crystal with this formula and space group has been made, but this one began from another, predicted structure, and needn't have the same arrangement of atoms.", "r²SCAN+rVV10 puts Cu's and Ag's filled d levels too high, so such a compound's gap is typically 0.6 to 1.1 eV too narrow, and can close."], "caution": "The crystal's structure or ground state is in some doubt; see the notes after the results.", "structure": {"cell": {"a": 13.827, "b": 4.116, "c": 10.95}, "sites": [["Ba", "4c", 0.2212, 0.25, 0.0281], ["La", "4c", 0.0152, 0.25, 0.3287], ["Cu", "4c", 0.4888, 0.25, 0.5909], ["S", "4c", 0.108, 0.25, 0.5652], ["S", "4c", 0.362, 0.25, 0.7331], ["S", "4c", 0.4162, 0.25, 0.3963]], "relaxed_in": "r²SCAN+rVV10", "starting_structure": "a calculated one from the Open Quantum Materials Database"}, "values": {"electron_mass_mₑ": 0.69, "electron_masses_by_direction_mₑ": {"along b": 0.42, "along a": 0.73, "along c": 1.7}, "electron_density_of_states_mass_mₑ": 0.79, "effective_density_of_conduction_states_at_300_K_per_cm3": 1.7e+19, "conduction_bottom_at": "Γ", "distance_to_the_next_conduction_band_eV": 0.15, "hole_mass_mₑ": 2.1, "hole_masses_by_direction_mₑ": {"along b": 0.78, "along c": 13, "along a": 25}, "hole_density_of_states_mass_mₑ": 3.6, "effective_density_of_valence_states_at_300_K_per_cm3": 1.7e+20, "valence_top_at": "Γ", "distance_to_the_next_valence_band_eV": 0.0}, "ground_state": {"method": "r²SCAN+rVV10", "program": "dft", "energy_above_hull_meV_per_atom": 75, "magnetic_order": "none"}, "notes_on_the_results": {"notes": ["The remaining notes are on the crystal's structure and ground state.", "The crystal lies 75 meV per atom above another structure of this formula, one from the Materials Project in space group Pnma too but with its atoms arranged differently."]}, "run_times": {"this_property": ["r²SCAN+rVV10 single point with band energies, 6 runs (24 atoms, 20 k-points): from 11 s (bands at 27 k-points) to 52 s (bands at 158 k-points) on 16 vCPUs, summing to 3.4 min.", "BoltzTraP2, band interpolation and Boltzmann transport (24 atoms, 6 bands, 301 irreducible k-points): 6 s on 4 vCPUs (Intel Xeon).", "Together these used 55 vCPU-minutes."]}}